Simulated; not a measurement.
{"reaction": "[W(OH)5]2 → 2 W(OH)5", "what": "Splitting the dimer of pentahydroxotungsten, in the gas", "ligands": {"OH": "hydroxo"}, "about": "Each species is calculated as one uncharged molecule in vacuum, in its lowest form found, whatever its form in a real solid, liquid or vapour. Molecules are chosen to fill series, and some have never been made.", "series": ["Splitting the dimer of M(OH)5, in the gas", "Splitting the dimer of WZ5, in the gas"], "method": {"program": "The DFT code, in Gaussian basis sets, with all electrons and scalar relativity (X2C).", "structures": "Shapes, conformers and spins were searched with the learned potential OrbMol-v2. The lowest few of each spin were then relaxed in PBE0-D3(BJ), which also gave the harmonic vibrations. That used x2c-TZVPPall on C and H, and the energies' basis on other atoms.", "energies": "Single points on those structures, each with a search for lower electronic states, in x2c-TZVPPall (quadruple zeta from K on) with added diffuse functions, and with no counterpoise correction. Open shells are unrestricted, and so is a singlet where that lowers it. Each species has the spin that is lowest in ωB97M-V, which is the main method. ωB97M(2) is a double hybrid. Its second-order term can fail badly for a partly filled d shell, above all in the first row.", "thermal_terms": "An ideal gas at 1 bar, of rigid rotors with PBE0-D3(BJ)'s unscaled harmonic vibrations. The entropy of modes under about 100 cm⁻¹ is damped by Grimme's formula. Only one conformer counts, so entropies and free energies of floppy molecules are rough. All the methods share these terms, and the spin–orbit shift.", "charges_and_bond_orders": "Intrinsic charges and spin populations come from the DFT code's own form of intrinsic atomic orbitals, and bond orders are Wiberg–Mayer indices in similar orbitals.", "spin_orbit_coupling": "Its shift is that of self-consistent two-component PBE0, in a triple-zeta basis with spin–orbit core potentials on heavy atoms. A light degenerate radical has its first-order lowering instead, and a free F, Cl or Br atom has its hydride's shift plus that lowering (an atom's from the DFT code's built-in PBE atom)."}, "check_against_measurements": "This reaction counts as unchecked, as the check had too few cases like it. On 20 measured enthalpies of splitting dimers (halides of Li, Na, K, Al, Ga, In, Sn and Fe, and Al2Me6), ωB97M-V is off by a mean of 5 kJ/mol (3.1%), and passes the marks that were set beforehand.", "check_of_the_search": "Of 139 random reactions that were searched again, with 2.5 times the effort and other random starts, 0 of 263 species and 2 of 32 saddles came out over 4 kJ/mol lower. The largest fall in a barrier was 41 kJ/mol (13%). The reaction enthalpies moved by a mean of 0.1 kJ/mol (0.04%). That leaves out 1 whose repeat hadn't ended.", "doubts": ["Some of these results are doubtful; see the notes after them."], "products_less_reactants": {"enthalpy_at_298_K_kJ_per_mol": {"ωB97M-V": 110.6, "PBE0-D3(BJ)": 92.4, "r²SCAN-D4": 102.6, "ωB97M(2)": 116.6}, "agreement": "The 4 values agree on its sign. They span 24 kJ/mol, or 22% of ωB97M-V's.", "no_value": {"CCSD(T)": "A run failed, or lacked memory."}, "its_parts_kJ_per_mol": {"ωB97M-V electronic energy": 114.8, "spin–orbit shift": 0.8, "PBE0-D3(BJ) zero-point energy": -5.9, "heating to 298 K": 0.9}, "PBE0-D3(BJ)_entropy_at_298_K_J_per_mol_K": 215, "ωB97M-V_Gibbs_energy_at_1_bar_kJ_per_mol": {"298 K": 47, "500 K": 2, "700 K": -41}, "D3(BJ)_dispersion's_part_of_PBE0's_value_kJ_per_mol": 20.4}, "ceilings_on_the_rate": {"method": "A rough ceiling, as no path was searched: the equilibrium constant, times the rate at which the two products would rejoin if every collision of hard spheres 5 Å across did so, and at most kT/h. A barrier to rejoining, a change of spin or the need to line up makes the real rate lower, perhaps by powers of ten. It's the forward rate alone, in the high-pressure limit, so a small molecule at a reactor's pressure can be far slower, and a surface far faster. The rates aren't checked against measurements, and an error of 10 kJ/mol changes one 8-fold at 300 °C. The methods share their entropies, whose error can be tenfold too, and isn't in the spread.", "200 °C": {"log10_of_the_rate_per_s": {"ωB97M-V": 8.3, "PBE0-D3(BJ)": 10.3, "r²SCAN-D4": 9.2, "ωB97M(2)": 7.6}, "spread_across_methods_in_powers_of_ten": 2.7, "in_ωB97M-V": {"set_by": "the products' parting", "ΔH_kJ_per_mol": 108, "log10_of_the_prefactor_of_exp(−ΔH/RT)_per_s": 20.2}}, "300 °C": {"log10_of_the_rate_per_s": {"ωB97M-V": 10.4, "PBE0-D3(BJ)": 12.1, "r²SCAN-D4": 11.1, "ωB97M(2)": 9.9}, "spread_across_methods_in_powers_of_ten": 2.2, "in_ωB97M-V": {"set_by": "the products' parting", "ΔH_kJ_per_mol": 107, "log10_of_the_prefactor_of_exp(−ΔH/RT)_per_s": 20.1}}, "400 °C": {"log10_of_the_rate_per_s": {"ωB97M-V": 11.9, "PBE0-D3(BJ)": 13.1, "r²SCAN-D4": 12.5, "ωB97M(2)": 11.4}, "spread_across_methods_in_powers_of_ten": 1.8, "at the cap that kT/h sets": ["PBE0-D3(BJ)"], "in_ωB97M-V": {"set_by": "the products' parting", "ΔH_kJ_per_mol": 105, "log10_of_the_prefactor_of_exp(−ΔH/RT)_per_s": 20.0}}}, "species": [{"species": "[W(OH)5]2", "name": "pentahydroxotungsten dimer", "formula": "H10O10W2", "spin": "triplet", "⟨S²⟩_in_ωB97M-V": 2.006, "spins_tried": ["singlet", "triplet"], "electronic_energies_of_other_low_spins_over_this_one_kJ_per_mol": {"broken-symmetry singlet (a mixture of spins, with ⟨S²⟩ = 1.00 in ωB97M-V)": {"ωB97M-V": 0.1, "PBE0-D3(BJ)": -0.3, "r²SCAN-D4": -0.4, "ωB97M(2)": -0.1}}, "starts_relaxed": {"by the learned potential": 94, "by DFT, until clearly higher": 7}, "in_PBE0-D3(BJ)": {"bonds_to_the_centre": [{"ligand": "OH", "count": 1, "binds": "bridging", "distances_Å": {"W–O": [2.067, 2.173]}, "sum_of_those_bonds'_orders": 0.87, "ligand's_intrinsic_charge_e": -0.41}, {"ligand": "OH", "count": 1, "distances_Å": {"W–O": 1.957}, "bond_order": 0.77, "relaxed_force_constant_N_per_m": 286, "ligand's_intrinsic_charge_e": -0.45}, {"ligand": "OH", "count": 1, "distances_Å": {"W–O": 1.906}, "bond_order": 0.93, "relaxed_force_constant_N_per_m": 379, "ligand's_intrinsic_charge_e": -0.4}, {"ligand": "OH", "count": 2, "distances_Å": {"W–O": 1.89}, "bond_order": 0.97, "relaxed_force_constant_N_per_m": 406, "ligand's_intrinsic_charge_e": -0.34}, {"ligand": "OH", "count": 2, "distances_Å": {"W–O": 1.862}, "bond_order": 0.99, "relaxed_force_constant_N_per_m": 416, "ligand's_intrinsic_charge_e": -0.31}, {"ligand": "OH", "count": 1, "binds": "bridging", "distances_Å": {"W–O": [2.082, 2.146]}, "sum_of_those_bonds'_orders": 0.88, "ligand's_intrinsic_charge_e": -0.41}, {"ligand": "OH", "count": 2, "distances_Å": {"W–O": 1.942}, "bond_order": 0.8, "relaxed_force_constant_N_per_m": 320, "ligand's_intrinsic_charge_e": -0.4}], "angles_degrees": {"O–W–O": [72, 78, 82, 84, 86, 87, 92, 100, 101, 102, 103, 154, 159, 175]}, "distance_between_the_centres_Å": 3.392, "bond_order_between_the_centres": 0.0, "centre's_charge_e": {"intrinsic": 1.89, "Bader": 2.89}, "centre's_intrinsic_spin_population": 0.92, "dipole_moment_D": 0.75, "highest_filled_level_eV": -5.59, "orbital_gap_eV": 3.51, "zero_point_energy_kJ_per_mol": 372.3, "entropy_at_298_K_J_per_mol_K": 581, "strongest_harmonic_infrared_bands_[cm⁻¹,km/mol]": [[566, 244], [610, 612], [725, 196], [1013, 215], [3605, 407]], "atoms_Å": "W 0.000 0.000 0.000; O -2.110 0.518 0.019; H -2.311 1.227 -0.599; O 0.538 1.857 -0.306; H 1.435 1.995 -0.621; O -0.307 -1.624 0.949; H -1.112 -1.643 1.496; O 1.845 -0.387 0.142; H 2.020 -1.230 0.575; O -0.404 -0.508 -1.745; H -1.198 -1.000 -1.965; W -2.550 1.085 1.957; O -0.416 0.891 1.835; H 0.023 1.749 1.787; O -2.654 -0.839 2.206; H -3.527 -1.218 2.336; O -2.628 2.845 1.147; H -1.862 3.188 0.679; O -4.438 1.108 1.880; H -4.823 1.961 1.651; O -2.191 1.578 3.711; H -1.457 1.232 4.221"}}, {"species": "W(OH)5", "name": "pentahydroxotungsten", "formula": "H5O5W", "spin": "doublet", "⟨S²⟩_in_ωB97M-V": 0.753, "starts_relaxed": {"by the learned potential": 40, "by DFT, until clearly higher": 1}, "in_PBE0-D3(BJ)": {"bonds_to_the_centre": [{"ligand": "OH", "count": 4, "distances_Å": {"W–O": 1.915}, "bond_order": 0.89, "relaxed_force_constant_N_per_m": 368, "ligand's_intrinsic_charge_e": -0.39}, {"ligand": "OH", "count": 1, "distances_Å": {"W–O": 1.851}, "bond_order": 0.98, "relaxed_force_constant_N_per_m": 449, "ligand's_intrinsic_charge_e": -0.32}], "angles_degrees": {"O–W–O": [83, 84, 105, 107, 113, 134, 148]}, "centre's_charge_e": {"intrinsic": 1.9, "Bader": 2.83}, "centre's_intrinsic_spin_population": 0.93, "dipole_moment_D": 1.61, "highest_filled_level_eV": -5.63, "orbital_gap_eV": 4.06, "zero_point_energy_kJ_per_mol": 183.2, "entropy_at_298_K_J_per_mol_K": 398, "strongest_harmonic_infrared_bands_[cm⁻¹,km/mol]": [[567, 447], [657, 196], [847, 247], [893, 215], [3911, 232]], "atoms_Å": "W 0.000 0.000 0.000; O 0.345 -0.474 1.823; H 0.373 0.270 2.432; O -0.915 -1.676 -0.056; H -0.793 -2.192 0.748; O -1.285 0.493 -1.337; H -1.803 -0.243 -1.677; O 1.650 -0.045 -0.838; H 1.801 0.159 -1.762; O -0.420 1.711 0.737; H -1.001 2.228 0.170"}}], "notes_on_the_results": {"doubts": ["In ωB97M-V the broken-symmetry singlet (a mixture of spins, with ⟨S²⟩ = 1.00 in ωB97M-V) of [W(OH)5]2 is only 0 kJ/mol higher, which is too little to be sure of its spin."], "remarks": ["The dimer is bridged by 2 OH."]}, "run_times": ["search over shapes, conformers and spins, with the learned potential OrbMol-v2, 2 runs (11 to 22 atoms): 51 to 699 s each on 4 vCPUs (AMD EPYC).", "PBE0-D3(BJ) relaxations and vibrations, in the DFT code (22 atoms): 5,191 s on 32 vCPUs (AMD EPYC).", "single points in four functionals, with PBE0's charges and bond orders, in the DFT code, 2 runs (22 atoms): 531 to 717 s each on 16 vCPUs (AMD EPYC).", "PBE0-D3(BJ) relaxations and vibrations, in the DFT code (11 atoms): 307 s on 8 vCPUs (AMD EPYC).", "single points in four functionals, with PBE0's charges and bond orders, in the DFT code (11 atoms): 159 s on 8 vCPUs (AMD EPYC).", "PBE0 single points without and with spin–orbit coupling, in the DFT code (22 atoms): 1,205 s on 8 vCPUs (AMD EPYC).", "CCSD(T), not tried on CPUs once it had given no value on a GPU: 2 s on 4 vCPUs (AMD EPYC).", "PBE0 single points without and with spin–orbit coupling, in the DFT code (11 atoms): 79 s on 4 vCPUs (AMD EPYC).", "CCSD(T) in a triple-zeta basis, and MP2 in a quadruple-zeta one, in the DFT code (11 atoms): 760 s on 16 vCPUs (AMD EPYC)."]}